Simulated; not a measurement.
{"formula": "ZrN", "space_group": "Fm-3m", "property": "relaxed structure and ground state", "method": {"name": "HSEsol", "program": "dft", "in_general": "The crystal is relaxed with density functional theory in a plane-wave PAW code, using HSEsol, a hybrid of PBEsol with a quarter of exact exchange at short range, with spin. DFT starts from a learned potential's guess (PET-MAD or PET-OMat) where that lies near the starting structure, and from the starting structure too where the guess goes far. A few collinear magnetic orders are tried wherever a moment survives, and the relaxation keeps the starting symmetry unless such an order lowers it. All this is at 0 K, for perfectly ordered crystals, without zero-point energy, spin–orbit coupling, a Hubbard U or long-range dispersion forces. Here r²SCAN relaxes each crystal first and searches its magnetic orders. HSEsol then relaxes it again on a coarser k-mesh, and its energy is corrected to the usual mesh by the change that r²SCAN shows between the two. In HSE06, where we tested it, that leaves an error of about 2 meV per atom in an insulator, and up to 20 in a metal. Where both functionals give a crystal no moments and a gap of over 0.15 eV, and r²SCAN shows that the coarser mesh displaces its structure, that is corrected in the same way.", "caveats": ["HSEsol keeps HSE06's screening length, which HSE06's authors chose partly by its agreement with 13 solids' measured band gaps."]}, "notes": ["HSEsol began from r²SCAN's result, and ran on a coarser k-mesh. Its energy is corrected to the usual mesh by the change that r²SCAN shows between the two, which in a metal leaves it uncertain by 5 to 20 meV per atom."], "values": {"volume_Å3_per_atom": 11.67, "density_g_per_cm3": 7.49, "formation_energy_eV_per_atom": -1.994, "band_gap_eV": 0.0, "magnetic_order": "none"}, "structure": {"cell": {"a": 4.536}, "sites": [["Zr", "4a", 0, 0, 0], ["N", "4b", 0.5, 0.5, 0.5]], "relaxed_in": "HSEsol", "starting_structure": "a measured one from the Crystallography Open Database", "before_relaxation": {"space_group": "Fm-3m", "cell": {"a": 4.578}, "sites": [["Zr", "4a", 0, 0, 0], ["N", "4b", 0.5, 0.5, 0.5]]}}, "measured": ["Measured at an unlisted temperature: a = 4.578 Å (Monatshefte für Chemie 106, 1137, 1975; COD 1538058). The relaxed volume is 2.7% smaller."], "notes_on_the_results": {"notes": ["Relaxed ZrN: space group Fm-3m, 2 atoms in the primitive cell, 11.67 Å³ per atom, 7.49 g/cm³", "Neighbours: Zr has 6 N at 2.27 Å and 12 Zr at 3.21 Å [ZrN₆ octahedron]. N has 6 Zr at 2.27 Å.", "Formation energy: −1.994 eV per atom, from ω-Zr (space group P6/mmm; HSEsol puts this form 12 meV per atom lower than hcp Zr) and N₂ molecules.", "Magnetism: no moments. No lower state with moments came from a search in r²SCAN. HSEsol wasn't started with opposed spins, with which it often opens a gap in a salt whose d levels are partly filled. So such a state may lie lower.", "r²SCAN had relaxed the crystal to 12.06 Å³ per atom.", "Band gap (HSEsol): none, so it is a metal."]}, "run_times": {"this_calculation": ["r²SCAN single point, 6 runs (2 atoms): from 1 s (13×13×13 k-mesh, light settings) to 3 s (13×13×13 k-mesh, spin-polarised, light settings) on 4 vCPUs (AMD EPYC), summing to 11 s.", "r²SCAN relaxation, 2 runs (2 atoms, 4 steps): 5 s (15×15×15 k-mesh) and 6 s (20×20×20 k-mesh) on 4 vCPUs (AMD EPYC).", "r²SCAN+U single point, 5 runs (2 atoms): from 2 s (7×7×7 k-mesh, spin-polarised) to 5 s (13×13×13 k-mesh, spin-polarised, light settings) on 4 vCPUs, summing to 15 s.", "HSEsol relaxation (2 atoms, 12×12×12 k-mesh, 5 steps): 1.9 min on 16 vCPUs (Intel Xeon).", "Together these used 32 vCPU-minutes."]}}